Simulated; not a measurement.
{"formula": "Y4Te3S", "space_group": "Cmmm", "property": "band gap", "method": {"name": "HSE06, without phonons or spin–orbit coupling, but for the values that name the coupling", "program": "dft", "known_error": "In our tests HSE06 closed several narrow gaps, of up to 0.3 eV, and an optical one of 0.75 eV. A zero can also be false where the real crystal has a lower symmetry."}, "notes": ["The calculation keeps the crystal's symmetry, so it could miss a gap that needs orbitals or charges to order, or atoms to pair."], "structure": {"cell": {"a": 8.584, "b": 12.045, "c": 4.183}, "sites": [["Y", "4g", 0.2125, 0, 0], ["Y", "4j", 0, 0.2245, 0.5], ["Te", "2c", 0.5, 0, 0.5], ["Te", "4e", 0.25, 0.25, 0], ["S", "2d", 0, 0, 0.5]], "relaxed_in": "r²SCAN+rVV10", "starting_structure": "a calculated one from the Alexandria database"}, "values": {"band_gap_eV": 0.0, "band_gap_with_spin_orbit_eV": 0.0}, "ground_state": {"method": "r²SCAN+rVV10", "program": "dft", "energy_above_hull_meV_per_atom": 54, "band_gap_eV": 0.0, "band_gap_with_spin_orbit_eV": 0.0, "magnetic_order": "none"}, "notes_on_the_results": {"notes": ["When HSE06 is made self-consistent with spin–orbit coupling, there is still no gap."]}, "run_times": {"this_property": ["HSE06 single point with band energies (8 atoms, 105 k-points, bands at 11 k-points): 32 s on 16 vCPUs (Intel Xeon).", "r²SCAN+SOC single point with band energies (8 atoms, 120 k-points, with a search for the band edges over many further k-points): 27 s on 16 vCPUs (AMD EPYC).", "HSE06+SOC single point with band energies (8 atoms, 105 k-points, bands at 5 k-points): 91 s on 32 vCPUs (AMD EPYC).", "r²SCAN single point, 2 runs (8 atoms): 4 s (54 k-points) and 10 s (384 k-points) on 4 vCPUs (AMD EPYC).", "r²SCAN single point with band energies (8 atoms, 240 k-points, bands at 188 k-points): 12 s on 16 vCPUs (Intel Xeon).", "Together these used 68 vCPU-minutes."]}}